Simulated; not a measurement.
{"guest": "Br", "face": "θ-CuAl₂(001)", "about": "Br in place of Cu, from the face inwards. That bears on whether it gathers at the face of a growing film of CuAl2, or is buried in it. The face was cut from the crystal with a = 6.04, c = 4.87 Å, with Al outermost.", "method": "Plane-wave PAW DFT in VASP 6.6.1, with its usual datasets at 450 eV. rev-vdW-DF2 made the structures, from the proposals of the learned potential PET-MAD. RPBE, BEEF-vdW and r²SCAN+rVV10 are single points on those, with all lengths scaled to each one's own lattice. The face is an ideal one, in a small cell with no other defect, and energies are electronic unless they say otherwise. The slab is Al48Cu20, 11.9 Å thick with its lowest 24 atoms held, in a cell of 0.73 nm² by 25.7 Å. Its k-mesh is 3×3 for structures and 4×4 shifted for energies, which are extrapolated from a Gaussian smearing of 0.2 eV, and have a dipole correction. The slab's runs have no spin, and each state was tested for a magnet from one start in rev-vdW-DF2. Against rev-vdW-DF2's, lengths are +1.1% in RPBE, +0.4% in BEEF-vdW, -1.1% in r²SCAN+rVV10. The guest is counted from HBr less ½ H2, in the gas, and the atom that it replaces from solid Cu, which needn't be in equilibrium with this compound.", "search": "One Cu atom was replaced in each of 2 of its planes. At each site, PET-MAD relaxed 32 starts up to 1.5 Å off the site, and DFT the lowest one or two that stayed within 2.4 Å of it and left the other atoms on theirs. Any structure in which whole planes of the film had slid was set aside, even if lower, since these values are for the unfaulted film. The guest may be lower between the atoms, on top of the face, or where a neighbour has filled the site, none of which is sought here, and nor is any barrier.", "known_errors": ["Our check against measurements, mostly quoted ones, had only lone atoms in pure metals, with no halogen and only two on a lattice site. It added the interstitials' zero-point energies. For the deepest H's energy against the enthalpy of solution in the bulk, in 14 cases (H), rev-vdW-DF2 was off by a mean 0.11 eV (24% of their mean size), and by 21% in the changes between them, which met our mark. The first figure is 42% in RPBE, 52% in BEEF-vdW and 23% in r²SCAN+rVV10. For the face's state against the deepest, beside the enthalpy of segregation, in 15 cases (C, S, Si and H), rev-vdW-DF2 was off by a mean 0.29 eV (23% of their mean size), and by 56% in the changes between them, which missed our mark. The first figure is 25% in RPBE, 25% in BEEF-vdW and 30% in r²SCAN+rVV10. Those on a lattice site were off by 0.70 eV (50%) and 0.75 eV (79%), against measurements that we had marked beforehand as weak.", "In random samples, the differences between a case's states and tops moved by a mean 0.01 eV (1% of their mean size) and at most 0.10 eV, in 174 cases, with two more k-points each way in rev-vdW-DF2. Lone atoms' formation energies then moved by a mean 0.01 eV (1% of their mean size) and at most 0.14 eV, in 171 cases. The Bader charges' grid wasn't tested.", "Our DFT code, a second code with its own datasets, differed on the energies between states and tops by a mean 0.02 eV (1% of their mean size) and at most 0.14 eV, in 122 cases, and in r²SCAN+rVV10 by a mean 0.02 eV (1% of their mean size) and at most 0.15 eV, in 122 cases. It didn't repeat the formation energies.", "On lattice sites, a larger slab moved those differences in rev-vdW-DF2 by a mean 0.11 eV (13% of their mean size) and at most 0.53 eV, in 18 cases, and the formation energies by a mean 0.09 eV (5% of their mean size) and at most 0.59 eV, in 20 cases.", "Between the atoms, a larger slab moved those differences in rev-vdW-DF2 by a mean 0.08 eV (4% of their mean size) and at most 0.37 eV, in 9 cases, and the formation energies by a mean 0.05 eV (4% of their mean size) and at most 0.20 eV, in 9 cases.", "With three times the starts, on the same potential, 1 of 119 states and 1 of 15 tops were new or over 0.05 eV lower."], "sites": [{"site_under_the_outermost_atoms_Å": 1.0, "outcome": "No minimum was found with the guest on that site. DFT's starts ended 2 with the guest over 2.4 Å from the site."}, {"site_under_the_outermost_atoms_Å": 3.5, "outcome": "No minimum was found with the guest on that site. DFT's starts ended 2 with one of the film's atoms moved by over 1.5 Å."}], "run_times": ["rev-vdW-DF2 single points on a crystal at several volumes in VASP, 2 runs (1 to 6 atoms): 406 to 532 s each on 16 vCPUs (AMD EPYC).", "RPBE single points on a crystal at several volumes in VASP, 2 runs (1 to 6 atoms): 24 to 125 s each on 16 vCPUs (AMD EPYC).", "BEEF-vdW single points on a crystal at several volumes in VASP, 2 runs (1 to 6 atoms): 333 to 625 s each on 16 vCPUs (AMD EPYC).", "r²SCAN+rVV10 single points on a crystal at several volumes in VASP, 2 runs (1 to 6 atoms): 81 to 693 s each on 16 vCPUs (AMD EPYC).", "a search with the learned potential PET-MAD, 3 runs (68 atoms): 65 to 108 s each on 16 vCPUs (AMD EPYC, Intel Xeon).", "rev-vdW-DF2 relaxation of a slab in VASP, with the learned potential PET-MAD choosing the steps, 6 runs (68 atoms): 512 to 1,867 s each on 16 vCPUs (AMD EPYC, Intel Xeon).", "rev-vdW-DF2 single point on a slab in VASP, with Bader's charges by critic2 (68 atoms): 421 s on 16 vCPUs (AMD EPYC).", "RPBE, BEEF-vdW and r²SCAN+rVV10 single points on a slab in VASP (68 atoms): 2,288 s on 16 vCPUs (AMD EPYC).", "rev-vdW-DF2 test for spin in VASP (68 atoms): 2,000 s on 16 vCPUs (AMD EPYC).", "rev-vdW-DF2 relaxation of a molecule, and its single points in four functionals, in VASP, 2 runs (2 atoms): 132 to 145 s each on 16 vCPUs (AMD EPYC)."]}